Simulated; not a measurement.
{"formula": "BaPdAl4", "space_group": "Cmcm", "property": "relaxed structure and formation energy", "method": {"name": "r²SCAN", "program": "dft", "known_error": "On alloys and other crystals with few anions or none in our tests, it missed measured formation enthalpies by 0.05 eV per atom and volumes by 1.5% on average. Its competing phases and elements may have used any of our builds. Put on one zero, their energies agreed within 0.13 meV per atom in nine of ten, but about one magnetic run in fifty ended in another state."}, "notes": ["A learned potential took the relaxation's first steps, and DFT finished it. No distortion of lower symmetry was looked for, except any that an order of spins or orbitals brings, so the crystal may be unstable against one.", "The hull is built from a list of measured and predicted phases of these elements, in the same method. Most of those were relaxed by a learned potential and then loosely by DFT, which in a few left the potential's cell as it was.", "In our tests the cohesive energies of 22 transition metals missed by 0.4 eV per atom on average, and a compound carries its elements' errors in proportion.", "The states at the Fermi level are averaged over about 0.1 eV.", "A label such as Al1 counts that element's sites, in the structure's order.", "The formation energy is relative to bcc Ba, fcc Pd (ferromagnetic in r²SCAN, unlike the real metal; the moments lower that metal by about 10 meV per Pd atom) and fcc Al.", "Our list of phases has no other structure of this formula, so none was compared."], "values": {"formation_energy_eV_per_atom": -0.382, "energy_above_hull_meV_per_atom": 138, "cohesive_energy_eV_per_atom": 3.8, "band_gap_eV": 0.0, "states_at_fermi_level_per_eV_per_atom": 0.32, "unenhanced_sommerfeld_coefficient_mJ_per_K2_per_mol_of_atoms": 0.75, "density_g_per_cm3": 4.58, "volume_Å3_per_atom": 21.27, "magnetic_order": "none", "dimensions_of_bonding": 3, "is_polar": false, "nearest_neighbours_Å": {"Pd–Al": 2.44, "Al–Al": 2.67, "Ba–Al": 3.25}, "neighbours": {"Ba": "13 Al at 3.25 to 3.54 Å and 2 Pd at 3.49 Å", "Pd": "7 Al (1 at 2.44, 2 at 2.58 and 4 at 2.61 Å) and 2 Ba at 3.49 Å", "Al1": "6 Al (4 at 3.08 and 2 at 3.26 Å) and 4 Ba at 3.41 Å", "Al2": "1 Pd at 2.44 Å, 8 Al (4 at 3.08 and 4 at 3.21 Å) and 3 Ba (1 at 3.25 and 2 at 3.54 Å) [distorted cuboctahedron]", "Al3": "3 Pd (1 at 2.58 and 2 at 2.61 Å), 6 Al (1 at 2.67 and 5 at 3.03 to 3.26 Å) and 3 Ba (2 at 3.32 and 1 at 3.48 Å)"}, "lowest_mixture_of_other_formulas": [{"formula": "BaPd2Al5", "space_group": "Immm", "share_of_atoms": 0.667, "formation_energy_eV_per_atom": -0.636, "structure_is_from": "OQMD"}, {"formula": "BaAl4", "space_group": "I4/mmm", "share_of_atoms": 0.218, "formation_energy_eV_per_atom": -0.28, "structure_is_from": "the Materials Project"}, {"formula": "Ba21Al40", "space_group": "P31m", "share_of_atoms": 0.116, "formation_energy_eV_per_atom": -0.298, "structure_is_from": "the Materials Project"}], "energy_above_that_mixture_meV_per_atom": 138}, "structure": {"cell": {"a": 4.365, "b": 16.808, "c": 6.959}, "sites": [["Ba", "4c", 0, 0.3838, 0.25], ["Pd", "4c", 0, 0.7221, 0.25], ["Al", "4a", 0, 0, 0], ["Al", "4c", 0, 0.5769, 0.25], ["Al", "8f", 0, 0.1923, 0.058]], "relaxed_in": "r²SCAN", "before_relaxation": {"source": "a guess, made by putting other elements into a known structure and scaling its cell", "space_group": "Cmcm", "cell": {"a": 4.378, "b": 16.471, "c": 7.016}, "sites": [["Ba", "4c", 0, 0.3758, 0.25], ["Pd", "4c", 0, 0.7238, 0.25], ["Al", "4a", 0, 0, 0], ["Al", "4c", 0, 0.5713, 0.25], ["Al", "8f", 0, 0.1856, 0.0488]]}}, "notes_on_the_results": {"notes": ["No moments survive from a start with parallel spins."]}, "run_times": {"relaxation_and_ground_state": ["The learned potential PET-MAD, first guess at the structure, which DFT may not use (12 atoms): 14 s on 4 vCPUs (AMD EPYC).", "r²SCAN single point, 2 runs (12 atoms): 18 s (160 k-points, light settings) and 20 s (48 k-points, spin-polarised) on 4 vCPUs (Intel Xeon).", "r²SCAN single point, 2 runs (12 atoms): 6 s (360 k-points) and 11 s (160 k-points, spin-polarised, light settings) on 16 vCPUs.", "r²SCAN relaxation (12 atoms, 162 k-points, 6 steps): 14 s on 16 vCPUs (Intel Xeon).", "r²SCAN single point with band energies (12 atoms, 162 k-points, bands at 175 k-points): 7 s on 16 vCPUs (AMD EPYC).", "Together these used 14 vCPU-minutes."]}}